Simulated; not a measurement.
{"step": "Ge–H → bare Ge + H in a nearby bond", "site": "a dangling bond on Ge, backed by three Ge", "place": "1.1 Å into the Ge from interface 2, Ge(001) under SiO₂", "stack": "SiO₂ on Ge(001)", "series": ["H that leaves one passivated site, to end in a nearby bond (at H99, a dangling bond on Ge, backed by three Ge) in a stack of SiO₂ on Ge(001), by the charge", "the step X–H → bare X + H in a nearby bond (X is the site's own atom), at the dangling bonds in a stack of SiO₂ on Ge(001)"], "model": "The clean cell has 201 atoms and is 11.4 × 11.4 Å in the plane. It repeats 17 Å of Ge and 12 Å of amorphous SiO₂, with no vacuum. In the plane the Ge has r²SCAN's lattice constant (a = 5.677 Å). The film is one small, fully bonded network of about 2.2 g/cm³, which stands in for the glass. The channel's atoms with one, two and three bonds to O number 2, 5 and 0 at interface 1, and 2, 6 and 0 at interface 2. The cell is one of 48 networks that were annealed by switching bonds under a model of springs, with four H atoms on chosen sorts of site. The learned potential PET-MAD relaxed the lowest, and r²SCAN chose among eight for a low energy, a clean gap, a small field in the channel and a usual density. The cell was aged until 47 anneals and pushes with PET-MAD proposed nothing that r²SCAN put 0.01 eV lower. r²SCAN then relaxed its atoms and its period. A real interface has many local structures, and this is only one.", "method": "Plane-wave PAW DFT in our DFT code, with waves that fade out about a cutoff of 510 eV and end at 561, the one k-point (¼, ¼, ¼) and 0.01 eV of Gaussian smearing. A model of springs sketched routes for this step, with its possible partners and the sides from which they meet. A learned potential followed those, and proposed 2 routes. The meta-GGA r²SCAN took a single point at each one's top, and relaxed the ends of each, with all atoms free in a fixed lattice. It ran a climbing-image nudged elastic band of five inner images on 2 of them, and the one with about the lowest top is given, with a preference for the named bonds and for low ends. The screened hybrid HSE06 then relaxed that route's ends and band again. The values in the double range-separated hybrid HISS are single points on HSE06's structures. The values in the GGA RPBE are single points on r²SCAN's structures. The periodic images of each stage's fitted dipole are removed by this study's own model of layered dielectrics. Every functional's start, top and end were solved with a search for lower electronic states. This is one step at one site of one model, and another mechanism can be lower. The energies have no vibrations, tunnelling or temperature.", "known_errors": "Against 10 measured activation energies of H₂'s reaction with dangling bonds and of the H's loss, with zero-point terms, HSE06 was 0.35 eV off on average (16% of their size). That missed our marks, but beat predicting no change between like cases. The others' mean misses were: HISS 0.36 eV (17%), r²SCAN 0.39 eV (18%). At the Si and Ge of a channel, its barriers counted from H₂ in the gas were on average 0.33 eV too low (21%), and its energies to free an H atom 0.48 eV too high (18%). Some of the measured barriers count from H₂ dissolved in the oxide, which could move that first error by 0.1 eV (6%) either way. Those are all in Si, SiGe, SiC or SiO₂, and no other material's, passivant's or step's energy was checked. In 162 cases drawn at random, a wider search from another seed found a top over 0.1 eV lower in r²SCAN for 11, by up to 1.05 eV (65% of its barrier). In 124 cases, VASP's r²SCAN barrier on the same structures differed by 0.01 eV on average (0.9%).", "notes": ["In r²SCAN another route's end, with the products placed otherwise, lies 0.16 eV under this one's, so the barrier from there is that much higher."], "conventions": "The reaction energy is the end's less the start's. Each is this route's own local minimum, with the reactants or the products side by side, and their lowest form can lie well under it. Atoms keep their numbers in the clean stack, but for added ones and the site's own H, which follow those, and z runs across the layers. Each near atom is given in one periodic image, so a bond may cross the cell's edge. An IAO charge is an atom's charge in our DFT code's intrinsic atomic orbitals.", "bonds_in_HSE06": {"broken": ["Ge2–H202", "Ge5–Ge13"], "formed": ["Ge5–H202", "Ge13–H202"]}, "barrier_eV": {"HSE06": 1.98, "HISS": 2.29, "r²SCAN": 1.9, "RPBE": 1.57}, "reverse_barrier_eV": {"HSE06": 0.59, "HISS": 0.7, "r²SCAN": 0.58, "RPBE": 0.44}, "reaction_energy_eV": {"HSE06": 1.39, "HISS": 1.6, "r²SCAN": 1.33, "RPBE": 1.13}, "agreement_of_the_functionals": {"spread_of_the_barrier": "0.72 eV, or 36% of HSE06's barrier", "all_give_the_reaction_energy_one_sign": true}, "paths": {"HSE06": {"distance_along_it_angstrom": [0.0, 0.95, 1.92, 2.54, 3.43, 4.32, 5.26], "uncorrected_energy_eV": [0.0, 0.42, 1.19, 1.14, 1.98, 1.51, 1.39], "lengths_angstrom": {"Ge2–H202": [1.52, 1.52, 1.62, 1.71, 2.2, 2.92, 3.39], "Ge5–Ge13": [2.42, 2.44, 2.43, 2.42, 2.68, 3.17, 3.22], "Ge5–H202": [4.22, 3.46, 2.99, 2.78, 1.97, 1.63, 1.64], "Ge13–H202": [3.38, 2.75, 1.91, 1.71, 1.61, 1.67, 1.68]}}, "r²SCAN": {"distance_along_it_angstrom": [0.0, 0.91, 1.8, 2.5, 3.33, 4.32, 5.17], "uncorrected_energy_eV": [0.0, 0.35, 1.11, 1.1, 1.9, 1.41, 1.33], "lengths_angstrom": {"Ge2–H202": [1.52, 1.52, 1.59, 1.7, 2.21, 3.0, 3.36], "Ge5–Ge13": [2.42, 2.44, 2.43, 2.42, 2.68, 3.2, 3.23], "Ge5–H202": [4.24, 3.49, 3.03, 2.73, 1.97, 1.63, 1.65], "Ge13–H202": [3.38, 2.79, 2.03, 1.72, 1.61, 1.66, 1.67]}}}, "hydrogen's_vibrations_in_r²SCAN": {"moving_atoms_with_all_others_held": ["H202"], "harmonic_modes_per_cm": {"start": [525, 537, 2144], "top": ["627i", 541, 1708], "end": [556, 704, 1867]}, "zero_point_energy_to_add_eV": {"barrier": {"H": -0.059, "D": -0.042}, "reverse_barrier": {"H": -0.054, "D": -0.039}, "reaction_energy": {"H": -0.005, "D": -0.003}}}, "rates": {"about": "Estimates as (kT/h) exp(−barrier/kT), with any zero-point term above, and with no entropy or tunnelling. They are for atoms that already lie as at that end, so the supply of a reactant isn't in them. A barrier under 0.15 eV has none, nor has a path with no top between its ends, or an end that is held or that lies over a dip. The isotope ratio is from the harmonic partition functions of the modes above. An error of 0.1 eV is a factor of 18 at 125 °C, and of 6 at 400 °C.", "forward at 125 °C": {"log10_per_second": {"HSE06": -11.4, "HISS": -15.3, "r²SCAN": -10.4, "RPBE": -6.2}, "spread_in_decades": 9.1, "rate_over_that_with_D_for_every_moving_H": 1.9}, "forward at 400 °C": {"log10_per_second": {"HSE06": -1.2, "HISS": -3.6, "r²SCAN": -0.6, "RPBE": 1.8}, "spread_in_decades": 5.4, "rate_over_that_with_D_for_every_moving_H": 1.6}, "reverse at 125 °C": {"log10_per_second": {"HSE06": 6.1, "HISS": 4.7, "r²SCAN": 6.3, "RPBE": 8.0}, "spread_in_decades": 3.3, "rate_over_that_with_D_for_every_moving_H": 1.7}, "reverse at 400 °C": {"log10_per_second": {"HSE06": 9.1, "HISS": 8.3, "r²SCAN": 9.2, "RPBE": 10.3}, "spread_in_decades": 2.0, "rate_over_that_with_D_for_every_moving_H": 1.5}}, "electrons_in_HSE06": {"gap of Ge, eV": 0.67, "start": {"iao_charges": {"H202": 0.01, "Ge2": 0.09, "Ge5": 0.93, "Ge13": -0.09}}, "top": {"iao_charges": {"H202": 0.05, "Ge2": 0.03, "Ge5": 0.95, "Ge13": -0.02}}, "end": {"iao_charges": {"H202": -0.14, "Ge2": -0.01, "Ge5": 1.1, "Ge13": 0.13}}}, "ends_in_HSE06": {"start": [{"atom": "H202", "bonds_angstrom": {"Ge2": 1.522}}, {"atom": "Ge2", "bonds_angstrom": {"H202": 1.522, "Ge12": 2.438, "Ge13": 2.44, "Ge1": 2.471}, "bond_angles_degrees": [100.9, 105.7, 106.0, 110.3, 115.3, 117.1]}, {"atom": "Ge5", "bonds_angstrom": {"O148": 1.76, "O184": 1.766, "Ge13": 2.421, "Ge14": 2.445}, "bond_angles_degrees": [101.2, 105.6, 109.8, 111.8, 113.1, 114.5]}, {"atom": "Ge13", "bonds_angstrom": {"Ge5": 2.421, "Ge18": 2.438, "Ge2": 2.44, "Ge21": 2.457}, "bond_angles_degrees": [101.2, 101.6, 109.6, 109.9, 110.2, 122.1]}], "end": [{"atom": "H202", "bonds_angstrom": {"Ge5": 1.643, "Ge13": 1.678}, "bond_angles_degrees": [151.7]}, {"atom": "Ge2", "bonds_angstrom": {"Ge13": 2.502, "Ge12": 2.543, "Ge1": 2.556}, "bond_angles_degrees": [83.5, 89.5, 93.5]}, {"atom": "Ge5", "bonds_angstrom": {"H202": 1.643, "O184": 1.73, "O148": 1.733, "Ge14": 2.431}, "bond_angles_degrees": [95.9, 100.9, 105.8, 106.9, 119.0, 124.1]}, {"atom": "Ge13", "bonds_angstrom": {"H202": 1.678, "Ge18": 2.442, "Ge21": 2.467, "Ge2": 2.502}, "bond_angles_degrees": [86.7, 96.6, 106.8, 110.9, 116.1, 128.6]}]}, "near_atoms_in_HSE06_angstrom": {"start": {"H202": [-1.46, 1.41, -1.31], "Ge13": [0.0, 0.09, 1.44], "Ge5": [1.23, -1.52, 0.12], "Ge2": [-1.82, 1.06, 0.13], "O148": [1.81, -0.75, -1.35], "O184": [0.17, -2.77, -0.54], "O156": [0.63, 1.22, -2.72], "Si122": [1.49, -0.16, -2.8], "Ge1": [-3.46, -0.78, 0.18], "Ge21": [1.56, 1.48, 2.73], "Ge18": [-1.25, -1.36, 2.96], "O165": [0.56, 3.53, -1.48], "O178": [0.72, -1.21, -3.76], "Ge10": [-2.61, -2.69, 1.44], "Ge4": [-0.96, -3.94, 0.13], "Si116": [1.15, 2.76, -2.78], "Ge12": [-2.76, 2.84, 1.5], "O191": [-3.71, -1.38, -1.49], "Ge14": [2.98, -2.71, 1.34], "Ge26": [-2.69, 0.06, 4.31], "Ge31": [0.17, 2.91, 4.19], "Ge17": [-4.14, 1.49, 2.96], "Ge23": [1.63, -4.21, 2.79], "Ge9": [-5.41, 0.11, 1.37], "O140": [2.13, -4.28, -2.87], "Ge8": [4.38, -3.87, -0.29], "O187": [-3.33, 4.69, -1.15]}, "top, those over 0.1 Å from the start": {"H202": [0.0, 0.0, 0.0], "Ge13": [-0.17, 0.25, 1.58], "Ge2": [-1.77, 1.25, -0.36], "Ge1": [-3.37, -0.69, 0.11]}, "end, those over 0.1 Å from the start": {"H202": [0.94, -0.59, 0.9], "Ge13": [-0.27, 0.37, 1.57], "Ge5": [1.44, -1.81, -0.07], "Ge2": [-1.67, 1.19, -0.34], "O184": [0.03, -2.7, -0.54], "Ge1": [-3.35, -0.69, 0.11], "Ge12": [-2.68, 2.72, 1.43], "Ge14": [3.09, -2.88, 1.37], "Ge8": [4.48, -3.98, -0.31]}}, "other_routes_in_r²SCAN": ["Its top lies 0.02 eV over the given one's."], "run_times": ["r²SCAN relaxation in our DFT code (201 atoms): 65 s on 16 vCPUs (AMD EPYC).", "r²SCAN single point with a search for lower states in our DFT code, 4 runs (201 atoms): 143 to 602 s each on 16 vCPUs (AMD EPYC, Intel Xeon).", "sketches of the reaction's routes from a model of springs: 5 s on 2 vCPUs (AMD EPYC).", "searches for saddles and their ends with a learned potential, and not DFT (201 atoms): 26 s on one shared H100.", "r²SCAN single point in our DFT code, 2 runs (201 atoms): 64 to 97 s each on 16 vCPUs (AMD EPYC, Intel Xeon).", "r²SCAN relaxation of a reaction's end in our DFT code, 4 runs (201 atoms): 95 to 298 s each on 16 vCPUs (AMD EPYC, Intel Xeon, Intel Xeon 6975P-C).", "r²SCAN elastic band in our DFT code, 2 runs (201 atoms): 1,011 to 2,912 s each on 16 vCPUs (AMD EPYC, Intel Xeon).", "HSE06 relaxation in our DFT code (201 atoms): 404 s on 16 vCPUs (AMD EPYC).", "HSE06 single point with a search for lower states in our DFT code (201 atoms): 45 s on one H200.", "HSE06 relaxation of a reaction's end in our DFT code, 2 runs (201 atoms): 15 to 16 s each on one H100.", "HSE06 elastic band in our DFT code (201 atoms): 113 s on one H100.", "HSE06 single point with a search for lower states in our DFT code, 3 runs (201 atoms): 687 to 1,345 s each on 32 vCPUs (AMD EPYC, Intel Xeon).", "HISS single point with a search for lower states in our DFT code, 3 runs (201 atoms): 1,054 to 1,322 s each on 32 vCPUs (AMD EPYC, Intel Xeon).", "HISS single point with a search for lower states in our DFT code (201 atoms): 64 s on one H200.", "RPBE single point with a search for lower states in our DFT code, 4 runs (201 atoms): 150 to 284 s each on 16 vCPUs (Intel Xeon).", "r²SCAN displacements of hydrogen in our DFT code, 3 runs (201 atoms): 222 to 485 s each on 16 vCPUs (AMD EPYC, Intel Xeon)."]}